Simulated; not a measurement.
{"formula": "Y4Sb2AsS", "space_group": "P2/m", "property": "plasma frequency and Fermi velocity", "method": {"name": "r²SCAN+rVV10", "program": "The DFT code and BoltzTraP2 26.3.1", "known_error": "In our tests on 28 metals, its plasma frequencies missed the measured ones by 13% in the median and were mostly too high, most of all in the magnets Fe and FeSn, at 1.7 and 2.6 times the measured."}, "notes": ["BoltzTraP2 interpolated the bands from 732 irreducible k-points. The sums over the Fermi surface are at 300 K, without spin–orbit coupling. The plasma frequency is Drude's, unscreened. All electrons are taken to have one mean free path λ, which isn't calculated. Correlations that make electrons heavier are left out."], "values": {"plasma_frequency_eV": 3.66, "rms_fermi_velocity_1e5_m_per_s": 7.53, "resistivity_times_mean_free_path_1e-16_ohm_m2": 27.8, "lowest_plasma_frequency_eV": 3.55, "highest_plasma_frequency_eV": 3.74, "resistivity_times_mean_free_path_along_best_axis_1e-16_ohm_m2": 26.6, "resistivity_times_mean_free_path_along_worst_axis_1e-16_ohm_m2": 29.2}, "structure": {"cell": {"a": 7.234, "b": 4.183, "c": 7.29, "beta": 109.3}, "sites": [["Y", "2m", 0.244, 0, 0.7327], ["Y", "2n", 0.255, 0.5, 0.2669], ["Sb", "1a", 0, 0, 0], ["Sb", "1e", 0.5, 0.5, 0], ["As", "1f", 0, 0.5, 0.5], ["S", "1g", 0.5, 0, 0.5]], "relaxed_in": "r²SCAN+rVV10", "starting_structure": "a calculated one from the Alexandria database"}, "ground_state": {"method": "r²SCAN+rVV10", "program": "dft", "energy_above_hull_meV_per_atom": 36, "magnetic_order": "none"}, "notes_on_the_results": {"notes": ["The plasma frequency is 3.74 eV along b, 3.68 at 5° from a and 3.55 at 5° from the normal to the ab plane, with a root mean square of 3.66. On their own k-mesh, these sums have 0.23 states per eV and atom at the Fermi level.", "The resistivity times λ is 26.6 × 10⁻¹⁶ Ω m² along b, 27.6 at 9° from a and 29.2 at 9° from the normal to the ab plane, with a harmonic mean of 27.8."]}, "run_times": {"this_property": ["r²SCAN+rVV10 single point with band energies, 5 runs (8 atoms, 240 k-points): from 9 s (bands at 275 k-points) to 16 s (bands at 732 k-points) on 16 vCPUs (AMD EPYC), summing to 62 s.", "BoltzTraP2, band interpolation and Boltzmann transport, 3 runs (8 atoms, 3 bands): from 4 s (104 irreducible k-points) to 4 s (732 irreducible k-points) on 4 vCPUs, summing to 12 s.", "Together these used 17 vCPU-minutes."]}}